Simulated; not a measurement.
{"formula": "CaY3Ru", "space_group": "P2_1/m", "property": "Mössbauer parameters", "of": {"nucleus": "99Ru"}, "method": {"name": "r²SCAN", "program": "dft", "known_error": "In our tests its isomer shifts missed 11 measured ones by 0.06 mm/s on average, of a range of 1.9."}, "notes": ["The parameters are for atoms at rest. Velocities are for the γ ray of 89.4 keV. The coupling is eQVzz, for the excited level's tabulated quadrupole moment Q of +231 mb (Stone, IAEA, INDC(NDS)-0833, 2021).", "The hyperfine field rests on the calculated magnetic order, leaves out its orbital and dipolar parts, which can be as large, and isn't given as a value. In our tests on two oxides, with parallel spins, it was 0.9 and 2.9 times the measured one.", "The isomer shift is against Ru metal, from the density at the nucleus by a straight line that is fitted to the measured shifts of 11 sites. Four of those are complex ions, which we calculated in salts of our own choice. We haven't compared this nucleus's calculated couplings with measured ones.", "The gradients are those of the magnetic state, whose order, uneven filling of the orbitals or slight distortion can give a site a gradient or an asymmetry that the structure's symmetry forbids."], "caution": "The crystal's structure or ground state is in some doubt; see the notes after the results.", "values": {"sites": {"Ru": {"isomer_shift_mm_per_s": 0.21, "quadrupole_coupling_mm_per_s": -0.44, "Vzz_1e21_V_per_m2": -5.72, "asymmetry": 0.29, "Vzz_axis": "at 52° to its shortest bond (to Y)", "contact_hyperfine_field_T": null}}}, "structure": {"cell": {"a": 9.043, "b": 3.727, "c": 9.25, "beta": 104.97}, "sites": [["Ca", "2e", 0.0243, 0.25, 0.1849], ["Y", "2e", 0.1981, 0.25, 0.5826], ["Y", "2e", 0.3394, 0.25, 0.9756], ["Y", "2e", 0.5964, 0.25, 0.6687], ["Ru", "2e", 0.5957, 0.25, 0.2384]], "relaxed_in": "r²SCAN", "starting_structure": "a calculated one from the Open Quantum Materials Database"}, "ground_state": {"method": "r²SCAN", "program": "dft", "energy_above_hull_meV_per_atom": 64, "magnetic_order": "ferromagnetic", "kind_of_order_is_decided_in_this_method": false}, "notes_on_the_results": {"notes": ["At Ru the calculation gives a contact hyperfine field of −4.4 T, counted as positive along the crystal's net spin moment.", "By Löwdin's projections, Ru's d orbitals hold 7.62 electrons, and dxy + dx²−y² − (dxz + dyz)/2 − dz² is +0.03, with z along the axis of Vzz. These counts move charge from anions to cations, so they compare only between sites with like neighbours, and to about 0.03 electron. A positive imbalance makes Vzz more positive, but uneven p orbitals, which aren't counted, often outweigh it.", "The remaining notes are on the crystal's structure and ground state.", "The magnetic order is undecided, since a rougher run with opposed spins, which are slight within the atomic spheres, ended near or below parallel spins and wasn't followed up. DFT often gives a metal weak moments that the real one lacks, so this one's may not be real."]}, "run_times": {"this_property": ["r²SCAN single point with electric field gradients, 2 runs (10 atoms, spin-polarised): 2.5 min (630 k-points) and 3.9 min (1,296 k-points) on 16 vCPUs (AMD EPYC).", "r²SCAN single point (10 atoms, 330 k-points, spin-polarised): 92 s on 16 vCPUs (AMD EPYC).", "Together these used 2.1 vCPU-hours."]}}